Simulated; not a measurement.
{"formula": "La2SeF4", "space_group": "P4_2/mnm", "property": "relaxed structure and formation energy", "method": {"name": "r²SCAN", "program": "dft", "known_error": "On oxides and halides in our tests, it missed measured formation enthalpies by 0.07 eV per atom and volumes by 1% on average. Its competing phases and elements may have used any of our builds. Put on one zero, their energies agreed within 0.13 meV per atom in nine of ten, but about one magnetic run in fifty ended in another state."}, "notes": ["A learned potential took the relaxation's first steps, and DFT finished it. No distortion of lower symmetry was looked for, except any that an order of spins or orbitals brings, so the crystal may be unstable against one.", "The hull is built from a list of measured and predicted phases of these elements, in the same method. Most of those were relaxed by a learned potential and then loosely by DFT, which in a few left the potential's cell as it was.", "The formation energy is relative to double hcp La, trigonal Se and F₂ molecules.", "The gap of a halide in r²SCAN is typically 25 to 35% too narrow, by our tests."], "values": {"formation_energy_eV_per_atom": -3.984, "energy_above_hull_meV_per_atom": 43, "cohesive_energy_eV_per_atom": 5.97, "band_gap_eV": 3.7, "gap_is_direct": true, "least_direct_gap_eV": 3.7, "density_g_per_cm3": 6.16, "volume_Å3_per_atom": 16.66, "magnetic_order": "none", "dimensions_of_bonding": 3, "is_polar": false, "nearest_neighbours_Å": {"La–F": 2.5, "La–Se": 3.01}, "neighbours": {"La": "6 F (4 at 2.50 and 2 at 2.51 Å) and 3 Se (1 at 3.01 and 2 at 3.11 Å)", "Se": "6 La (2 at 3.01 and 4 at 3.11 Å)", "F": "3 La (2 at 2.50 and 1 at 2.51 Å)"}, "lowest_mixture_of_other_formulas": [{"formula": "LaF3", "space_group": "P-3c1", "share_of_atoms": 0.571, "formation_energy_eV_per_atom": -4.508, "structure_is_from": "the Materials Project"}, {"formula": "LaSeF", "space_group": "P6_3/mmc", "share_of_atoms": 0.429, "formation_energy_eV_per_atom": -3.346, "structure_is_from": "the Materials Project"}], "energy_above_that_mixture_meV_per_atom": 26}, "structure": {"cell": {"a": 7.636, "c": 4.001}, "sites": [["La", "4f", 0.279, 0.279, 0], ["Se", "2a", 0, 0, 0], ["F", "8i", 0.1693, 0.5889, 0]], "relaxed_in": "r²SCAN", "before_relaxation": {"source": "a calculated one from the Alexandria database", "space_group": "P4_2/mnm", "cell": {"a": 7.691, "c": 4.004}, "sites": [["La", "4f", 0.279, 0.279, 0], ["Se", "2a", 0, 0, 0], ["F", "8i", 0.1712, 0.5883, 0]]}}, "notes_on_the_results": {"notes": ["Through its 3 Se and 6 F, La shares faces with 2 La, edges with 9 La, and corners with 3 La.", "The crystal lies 43 meV per atom above another structure of this formula, one built by analogy with a form of Ce₂SeF₄, in space group R-3m. That structure has a formation energy of −4.026 eV per atom and 16.8 Å³ per atom, and is listed with 7 atoms in its primitive cell. On its own mesh of k-points, that structure's gap is 3.4 eV in r²SCAN.", "No moments survive from a start with parallel spins.", "The band gap is direct, at Γ."]}, "run_times": {"relaxation_and_ground_state": ["The learned potential PET-MAD, first guess at the structure, which DFT may not use (14 atoms): 11 s on 4 vCPUs (AMD EPYC).", "r²SCAN single point, 2 runs (14 atoms): 15 s (54 k-points, spin-polarised) and 15 s (160 k-points) on 4 vCPUs.", "r²SCAN relaxation (14 atoms, 54 k-points, 4 steps): 14 s on 4 vCPUs (Intel Xeon).", "r²SCAN single point with band energies, 2 runs (14 atoms, 54 k-points): 7 s (bands at 3 k-points) and 15 s (bands at 46 k-points) on 4 vCPUs (AMD EPYC).", "Together these used 5.1 vCPU-minutes."]}}